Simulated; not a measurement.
{"formula": "YNiO3", "space_group": "Pnma", "property": "magnetic ground state among collinear orders", "method": {"name": "r²SCAN+U (U = 2.4 eV on Ni)", "program": "dft", "known_error": "On oxides and halides with a U in our tests, it told rightly whether a magnet has a net moment or is an antiferromagnet in 158 of 184, missed measured ordered moments by 0.3 μB on average, and gave an order to 10 of 11 that really have none. Its competing phases and elements may have used any of our builds. Put on one zero, their energies agreed within 0.13 meV per atom in nine of ten, but about one magnetic run in fifty ended in another state."}, "notes": ["The moments are spins alone, and a site's is that within a sphere whose radius is about 0.4 of its atom's shortest bond.", "A label such as O1 counts that element's sites, in the structure's order.", "The polarisation is averaged over about 0.1 eV."], "caution": "Some of these results are doubtful; see the notes after them.", "structure": {"cell": {"a": 5.532, "b": 7.405, "c": 5.182}, "sites": [["Y", "4c", 0.0742, 0.25, 0.4807], ["Ni", "4a", 0, 0, 0], ["O", "4c", 0.4717, 0.25, 0.5997], ["O", "8d", 0.1953, 0.5501, 0.6966]], "relaxed_in": "r²SCAN+U (U = 2.4 eV on Ni)", "starting_structure": "a calculated one from the Materials Project"}, "values": {"magnetic_order": "ferromagnetic", "kind_of_order_is_decided_in_this_method": true, "net_moment_μB_per_formula_unit": 1.0, "magnetisation_T": 0.22, "site_moments_μB": {"Ni": 1.15, "O1": -0.07, "O2": -0.06}, "spin_polarisation_at_fermi_level_percent": 100, "whole_band_gap_of_the_insulating_spin_eV": 2.88, "list_of_orders": [{"order": "parallel spins", "energy_meV_per_magnetic_atom": 0}, {"order": "spins opposed in half of the Ni–Ni pairs at 3.70 Å, none at 3.79 Å and none at 5.18 Å", "energy_meV_per_magnetic_atom": 41}, {"order": "spins opposed in none of the Ni–Ni pairs at 3.70 Å, half at 3.79 Å and all at 5.18 Å", "energy_meV_per_magnetic_atom": 66}, {"order": "spins opposed in all of the Ni–Ni pairs at 3.70 Å, none at 3.79 Å and none at 5.18 Å", "energy_meV_per_magnetic_atom": 71}, {"order": "spins opposed in all of the Ni–Ni pairs at 3.70 Å, all at 3.79 Å and none at 5.18 Å (0.9 μB on Ni)", "energy_meV_per_magnetic_atom": 228}]}, "measured": ["Measured on YNiO3 (phase not stated): ordered moment 1.4 μB (for Ni, Ni2+ site, expanded octahedra, neutron diffraction).", "Measured on YNiO3 (phase not stated): ordered moment 0.7 μB (for Ni, Ni4+ site, contracted octahedra, neutron diffraction)."], "ground_state": {"method": "r²SCAN+U", "program": "dft", "energy_above_hull_meV_per_atom": 0}, "notes_on_the_results": {"notes": ["By their coarse meshes of k-points, the list's energies can be several meV off.", "The pairs that O bridges at over 140° are Ni–O–Ni at 3.70 Å (147°) and 3.79 Å (148°).", "This is the lowest state found from 17 collinear starts. The list's distances and energies, per Ni, are from rougher runs with fewer k-points, on the structure relaxed from parallel spins. With the two compared states relaxed and with the full k-points, the best other state of short period (spins opposed in all of the pairs at 3.70 Å, none at 3.79 Å and none at 5.18 Å) lies 45 meV per Ni higher. An order that turns over less often, as with two layers up and two down, or unevenly, as with one spin in four, lies closer to parallel spins, at +38 meV per Ni with the full k-points, but isn't counted as the best other state. The list leaves out further states, from +72 up.", "The best other state, which lay at +71 meV per Ni in the rougher runs, has relaxed into a structure that differs from the ground state's by a strain of up to 2.2% and shifts of up to 0.06 Å. A start with parallel spins that is relaxed from there reaches no clearly lower form.", "The electrons with a U may settle in several states, and this is the lowest that a search found in this cell.", "It is a half-metal, with its gap in the minority spin.", "The crystal comes out as a metal with its U, which suits insulators: a U favours moments, and an order of charges or orbitals that would open a gap can be missed."]}}